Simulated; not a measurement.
{"formula": "LaZn2Ga", "space_group": "P6_3/mmc", "property": "optical response and colour of a metal", "method": {"name": "r²SCAN", "program": "dft", "known_error": "In our tests on 21 metals, its reflectance near 633 nm missed the measured one by 4 percentage points in the median, but by 19 to 28 in copper, TiN and AuAl₂, and in an earlier test by 38 in VN."}, "notes": ["The spectrum is that of independent particles, without local fields or spin–orbit coupling. The free electrons' damping isn't calculated, but taken as 0.1 eV. The transitions between bands are smeared by 0.1 eV, and their lifetimes, which would smooth peaks and dips, are left out.", "A reflectance is a flat surface's at normal incidence, and the colour is that of its mirror reflection in daylight. They and ε are means over polarisations. The film is free-standing and has that mean ε, and the sunlight is AM1.5G. The sphere is far smaller than the wavelength, and a value for a range is a mean over photon energy. The dip is the lowest clear local minimum from 390 to 750 nm, and its place is only rough.", "r²SCAN misplaces the f levels of La, so the transitions from or to them are unreliable.", "The lowest plasmon is taken as the first energy at which ε₁ rises through zero with an ε₂ under 2, or under 5 if that zero is sharp. The strongest peak of energy loss can lie far higher. Over 8 eV ε₁ often grazes zero, so the plasmon can be many eV wide, and another zero could have counted. Its energy hasn't been tested against measurement."], "values": {"unscreened_plasma_energy_of_free_electrons_eV": 3.57, "least_unscreened_plasma_energy_over_polarisations_eV": 3.45, "polarisation_of_plasmon_and_onset": "none, as they are those of the mean ε", "lowest_plasmon_eV": 12.72, "interband_onset_eV": null, "reflectance_percent": {"450 nm": 57, "550 nm": 57, "633 nm": 63, "650 nm": 65}, "permittivity_at_633_nm": {"ε1": -8.4, "ε2": 23}, "dip_in_reflectance": {"wavelength_nm": 420, "reflectance_percent": 54}, "interband_ε2": {"0.5 eV": 24, "0.75 eV": 37, "1 eV": 39, "1.25 eV": 47, "1.5 eV": 44, "2 eV": 22, "3 eV": 15, "5 eV": 7.1}, "plasmonic_quality_−ε1/ε2_at_633_nm": 0.36, "colour_CIELAB": {"L*": 81, "a*": 2, "b*": 1, "C*": 2}, "sunlight_absorbed_by_an_opaque_piece_percent": 38, "daylight_through_a_10_nm_film_percent": 20, "width_of_hyperbolic_range_eV": 0.0, "absorption_of_a_small_sphere_in_water_um2_per_um3": {"400 to 700 nm": 14, "700 to 1350 nm": 3.1}, "mean_interband_ε2_from_800_to_2500_nm": 40}, "structure": {"cell": {"a": 4.385, "c": 10.018}, "sites": [["La", "2c", "1/3", "2/3", 0.25], ["Zn", "4f", "1/3", "2/3", 0.5757], ["Ga", "2a", 0, 0, 0]], "relaxed_in": "r²SCAN", "starting_structure": "a calculated one from the Alexandria database"}, "ground_state": {"method": "r²SCAN", "program": "dft", "energy_above_hull_meV_per_atom": 89, "magnetic_order": "none"}, "notes_on_the_results": {"notes": ["The free electrons' plasma energy is 3.57 eV (3.6 across c and 3.4 along c). The mean ε₁ first rises through zero at 0.46 eV, but with an ε₂ of 34 that is too damped to count as a plasmon. The lowest zero that is sharp, or has little loss, is the plasmon at 12.72 eV.", "Up to 8 eV, the mean ε₂ of the transitions between bands has a local peak of 48 at 1.3 eV. It is already over 1 at 0.3 eV, the lowest energy that is looked at, so no onset is given. A clear window, in which it stays under 1 just above the plasmon, is looked for only where the plasmon lies under 5 eV.", "At 633 nm, by axis, ε is −10 + 29i across c and −5.2 + 12i along c. Depending on the polarisation, it reflects 66% across c and 56% along c, a contrast of 10 points.", "The absorption of a small sphere of it in water has no strong, clear peak between 0.5 and 5 eV, but rises to 75 μm² per μm³ by 5 eV. The sphere's plasmon needs ε₁ near −3.5 and a small ε₂.", "From 2.22 eV to 2.55 eV, ε₁ is negative for one polarisation and positive for another, and that is the widest of several such stretches. But to count as hyperbolic it has to be larger in size than ε₂ in both, and no such range is 0.05 eV wide. Within that stretch it comes nearest at 2.40 eV, where ε is −7.7 + 23i across c and 1.5 + 14i along c."]}, "run_times": {"this_property": ["r²SCAN single point with independent-particle optics (8 atoms, 500 k-points, 72 empty bands): 17 min on 4 vCPUs (Intel Xeon)."]}}